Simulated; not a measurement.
{"formula": "SnWO4", "space_group": "P2_1/c", "property": "lattice thermal conductivity", "of": {"temperature_K": 300}, "method": {"name": "the phonons' Boltzmann equation with three-phonon, four-phonon and isotope scattering, and wave-like tunnelling between branches, on forces from r²SCAN", "program": "The DFT code, phono3py 4.13 and FourPhonon 1.3, with our own scripts for the force constants", "known_error": "In our test of r²SCAN near 300 K on 7 crystals with such strongly damped phonons, it was typically a factor of 1.4 from the measured value, and mostly too low."}, "notes": ["The crystal is taken as perfectly ordered, and any mixing of its elements on one kind of site, as in a solid solution, would usually lower the conductivity, and greatly if their masses differ widely.", "The conductivity is a mean over directions, for the perfect lattice as it is at 0 K, whether or not that survives to this temperature.", "The force constants were fitted to the forces in 70 randomly displaced supercells, with Born charges found by perturbation theory with r²SCAN.", "The strongest bonds set the cubic forces' share, which says little of a loosely held atom.", "The carriers' medians are weighted by the heat that each mode carries, and that of the free path needn't be the product of the other two. These medians follow whichever modes still carry the heat, so more scattering can raise them.", "Branches are counted from the lowest at each wavevector.", "The phonons' mesh has 243 wavevectors, and a listed mode's share of the heat is that of all its equivalent wavevectors together. The modes nearest Γ also stand for the longer waves that the mesh misses, so their shares, and those of the lowest frequencies, depend on the mesh. The four-phonon rates are sampled at random, so the lifetime and share of a mode that is scattered mostly that way can be far off.", "Tunnelling between branches is in the conductivity, and is left out of the shares of the heat and of the medians.", "Wavevectors q are in the reciprocal axes of the conventional cell.", "The values leave out spin–orbit coupling.", "The remaining notes are on the crystal's structure and ground state.", "The gap in r²SCAN is typically 20 to 30% too narrow, by our tests."], "caution": "Some of these results are doubtful; see the notes after them.", "structure": {"cell": {"a": 5.467, "b": 4.932, "c": 13.456, "beta": 104.78}, "sites": [["Sn", "4e", 0.1793, 0.2396, 0.1568], ["W", "4e", 0.3775, 0.2427, 0.9253], ["O", "4e", 0.0769, 0.1072, 0.371], ["O", "4e", 0.2753, 0.5471, 0.4927], ["O", "4e", 0.4032, 0.0558, 0.5701], ["O", "4e", 0.4225, 0.0958, 0.8082]], "relaxed_in": "r²SCAN", "starting_structure": "a guess, made by putting other elements into another crystal's structure, and relaxing or resizing it with learned potentials"}, "values": {"conductivity_W_per_m_K": 1.6, "conductivity_by_axis_W_per_m_K": {"a": 1.3, "b": 2.0, "c": 1.4}, "isotopically_pure_conductivity_W_per_m_K": 1.6, "conductivity_in_100_nm_grains_W_per_m_K": 1.3, "conductivity_by_axis_within_one_100_nm_grain_W_per_m_K": {"a": 1.1, "b": 1.6, "c": 1.1}, "frequency_below_which_heat_is_carried_in_100_nm_grains_cm-1": {"50%": 42, "90%": 323}, "percent_of_heat_by_the_lowest_three_branches_in_100_nm_grains": 51, "lattice_thermal_diffusivity_mm2_per_s": 0.72, "isochoric_heat_capacity_MJ_per_m3_K": 2.19, "heat_carriers": {"median_free_path_nm": 18, "median_speed_km_per_s": 1.8, "median_lifetime_ps": 9.4, "percent_of_heat_capacity_that_carries_half_the_heat": 0.8}, "frequency_below_which_heat_is_carried_cm-1": {"50%": 36, "90%": 263}, "percent_of_heat_by_frequency_cm-1": {"0 to 50": 69, "50 to 100": 13, "100 to 150": 3, "150 to 200": 2, "200 to 250": 2, "250 to 300": 2, "300 to 350": 2, "350 to 400": 2, "400 to 450": 2, "over 450": 4}, "percent_of_heat_by_branch": {"1": 21, "2": 22, "3": 15, "4": 9, "5": 7, "6": 2, "7 to 72": 24}, "modes_that_carry_the_most_heat": [{"branch": 3, "at": "q = (0, 1/9, 0)", "equivalent_wavevectors": 2, "frequency_cm-1": 31, "speed_km_per_s": 3.8, "lifetime_ps": 29, "percent_of_heat": 5.9}, {"branch": 2, "at": "q = (0, 0, 1/3)", "equivalent_wavevectors": 2, "frequency_cm-1": 17, "speed_km_per_s": 1.9, "lifetime_ps": 48, "percent_of_heat": 3.0}, {"branch": 5, "at": "q = (0, 0, 1/3)", "equivalent_wavevectors": 2, "frequency_cm-1": 36, "speed_km_per_s": 3.6, "lifetime_ps": 12, "percent_of_heat": 2.6}, {"branch": 2, "at": "q = (1/9, 1/9, 0)", "equivalent_wavevectors": 4, "frequency_cm-1": 20, "speed_km_per_s": 1.8, "lifetime_ps": 31, "percent_of_heat": 2.4}, {"branch": 4, "at": "q = (1/9, 0, −1/3)", "equivalent_wavevectors": 2, "frequency_cm-1": 33, "speed_km_per_s": 3.4, "lifetime_ps": 13, "percent_of_heat": 2.4}, {"branch": 3, "at": "q = (1/9, 0, 0)", "equivalent_wavevectors": 2, "frequency_cm-1": 21, "speed_km_per_s": 2.9, "lifetime_ps": 22, "percent_of_heat": 2.4}, {"branch": 5, "at": "q = (0, 1/9, 1/3)", "equivalent_wavevectors": 4, "frequency_cm-1": 45, "speed_km_per_s": 3.2, "lifetime_ps": 8.2, "percent_of_heat": 2.2}, {"branch": 1, "at": "q = (1/9, 1/9, 0)", "equivalent_wavevectors": 4, "frequency_cm-1": 18, "speed_km_per_s": 1.9, "lifetime_ps": 24, "percent_of_heat": 2.1}], "heat_capacity_weighted_anharmonic_linewidth_percent_of_frequency": 4.1, "cubic_forces_at_classical_thermal_displacements_percent_of_harmonic": 15, "four_phonon_percent_of_heat_carrying_phonons_scattering": 17, "tunnelling_percent_of_conductivity": 22}, "ground_state": {"method": "r²SCAN", "program": "dft", "energy_above_hull_meV_per_atom": 26, "magnetic_order": "none"}, "notes_on_the_results": {"notes": ["The conductivity would be 19% higher without four-phonon scattering, and unchanged in the relaxation-time approximation.", "Our own correction for the longest sound waves, which phono3py's mesh samples poorly, gives 13% of the conductivity.", "The grains' walls are taken to scatter every phonon. The conductivity in grains includes 0.35 W/(m K) of tunnelling, which was calculated again with the walls' scattering added to the modes' widths. The values by axis within one grain include tunnelling.", "Tunnelling isn't calculated again for the mean values without four-phonon scattering and with one isotope of each element, but is held at 0.34 W/(m K).", "By the fitted force constants, the lowest optical mode at Γ is 36 cm⁻¹, moving the atoms mostly along b, with 57% of its kinetic energy on W, 26% on Sn and 17% on O; and the lowest mode of the waves that double the cell, at q = (0, 0, 1/2), is 20 cm⁻¹, moving the atoms mostly along a, with 50% of its kinetic energy on W, 33% on Sn and 17% on O. Under 40 cm⁻¹ the fit can be off by tens of cm⁻¹, and can hide a weak instability. A mode can be low because its atoms are heavy, so these shares needn't show which atom is held most loosely.", "At 300 K its phonons are strongly damped. Heat then also shifts their frequencies, which is left out, and can change the value by a third or more.", "A separate calculation of its harmonic spectrum, by frozen waves, found no imaginary mode at its own wavevectors.", "The remaining notes are on the crystal's structure and ground state.", "Another structure of this formula, a measured one (COD 9007595) in space group Pnna, lies 24 meV per atom below the crystal."]}, "run_times": {"this_property": ["Drawing of randomly displaced supercells: 2 s on 4 vCPUs (AMD EPYC).", "r²SCAN single point, 72 runs: from 5 s (72 atoms, 4 k-points) to 48 s (120 atoms, 2×2×2 k-mesh) on 16 vCPUs, summing to 16 min.", "r²SCAN single point, 2 runs (72 atoms, 3 k-points): 24 s each on 4 vCPUs (Intel Xeon).", "r²SCAN DFPT permittivity and Born charges with their ground state (24 atoms, 50 k-points, further k-points of its own for the field's response): 40 s on 16 vCPUs (Intel Xeon).", "phono3py and FourPhonon, phonon Boltzmann transport with three-phonon scattering and randomly sampled four-phonon processes, after a fit of force constants to given forces (24 atoms, 243 three-phonon q-points): 7.6 min on 16 vCPUs (AMD EPYC).", "Together these used 6.6 vCPU-hours."]}}